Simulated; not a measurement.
{"formula": "Sr3Hf2TiO9", "space_group": "P-3m1", "property": "orbital make-up of the electronic states", "method": {"name": "r²SCAN, with Löwdin's projections of the states", "program": "our DFT code", "known_error": "In our tests on 61 crystals, our DFT code and VASP agreed within 0.05 eV on a centre and 1 point on a share nine times in ten, but another choice of orbitals often changes a share by 10 to 60% of itself, and typically moves a centre by 0.1 eV, or by 0.3 for an early metal's d and 0.7 for a metal's p."}, "notes": ["Our DFT code projects the states on free atoms' orbitals, made orthogonal by Löwdin's method, and our own script averages over energy, so counts and shares are approximate.", "A shell's centre is the mean energy of the middle 80% of its filled states, over all its element's atoms, and its marks are the means around their 10% and 90% points. Its count includes its share of the bonds, so a formally empty shell has one too.", "What a shell has below the lowest energy that is counted, as in the 2s bands of N, O and F, is left out, so its count can be short.", "Energies are from the valence-band top, and states are counted down to −12 eV. A shell may have gaps between its marks, so its centre is a mean and needn't be a level. Weight in a distant band can pull a mark far out, and the centre too.", "The shares of the highest filled and the lowest empty state are means over any states that are degenerate with them. Those within 0.3 eV can differ, since a flatter band nearby can outweigh that state.", "The rest of the states lies in shells that aren't named, such as most elements' outer s, or in no orbital, as between the atoms. Most metals' empty p shells aren't projected on, so their neighbours' counts and shares take in part of that weight.", "The empty d shell of Sr is projected on for the shares, and not for the counts.", "The d shell of Sr is wide enough to take in part of the neighbours' states, so its weight in the filled states can be too high.", "These states are calculated without spin–orbit coupling, which would split Hf 5d.", "The remaining notes are on the crystal's structure and ground state.", "In a wide-gap oxide of Ti, V, Nb, Ta, Mo or W, the gap in r²SCAN is typically 0 to 15% below the measured edge of absorption, by our tests."], "structure": {"cell": {"a": 5.72, "c": 7.015}, "sites": [["Sr", "1a", 0, 0, 0], ["Sr", "2d", "1/3", "2/3", 0.3375], ["Hf", "2d", "1/3", "2/3", 0.8277], ["Ti", "1b", 0, 0, 0.5], ["O", "3e", 0.5, 0, 0], ["O", "6i", 0.162, 0.838, 0.66]], "relaxed_in": "r²SCAN", "starting_structure": "a calculated one from the Alexandria database"}, "values": {"filled_shells": {"Hf 5d": {"electrons_per_atom": 1.8, "centre_eV": -3.16, "lower_mark_eV": -4.1, "upper_mark_eV": -1.7}, "Ti 3d": {"electrons_per_atom": 1.9, "centre_eV": -3.16, "lower_mark_eV": -4.1, "upper_mark_eV": -1.8}, "O 2p": {"electrons_per_atom": 5.1, "centre_eV": -2.05, "lower_mark_eV": -3.8, "upper_mark_eV": -0.5}}, "shares_within_0.3_eV_of_the_valence_band_top_percent": {"O 2p": 97, "Sr 4d": 2, "the rest": 1}, "shares_within_0.3_eV_of_the_conduction_band_bottom_percent": {"Ti 3d": 70, "Hf 5d": 19, "O 2p": 5, "Sr 4d": 4, "the rest": 1}, "shares_of_the_highest_filled_state_percent": {"O 2p": 99, "the rest": 1}, "shares_of_the_lowest_empty_state_percent": {"Ti 3d": 65, "Hf 5d": 25, "Sr 4d": 6, "O 2p": 3, "the rest": 1}}, "ground_state": {"method": "r²SCAN", "program": "our DFT code", "energy_above_hull_meV_per_atom": 31, "magnetic_order": "none"}, "run_times": {"this_property": ["Our DFT code, r²SCAN single point with density of states, 2 runs (15 atoms, 100 k-points, 968-point k-mesh for the density of states): 15 to 21 s each on 16 vCPUs (AMD EPYC).", "Of these, the runs added for the analysis of the shells (methods run: r²SCAN) used 4.0 vCPU-minutes.", "Of these, the runs added for the analysis of the band edges (methods run: r²SCAN) used 5.6 vCPU-minutes.", "A calculation may also rest on runs that weren't added for it."]}}